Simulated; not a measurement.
{"formula": "CsAgSeBr6", "space_group": "P312", "property": "relaxed structure and formation energy", "method": {"name": "r²SCAN+rVV10", "program": "dft"}, "notes": ["The hull is built from a list of measured and predicted phases of these elements, in the same method. Most of those were relaxed by a learned potential and then loosely by DFT, which in a few left the potential's cell as it was.", "In our tests the cohesive energies of 22 transition metals missed by 0.4 eV per atom on average, and a compound carries its elements' errors in proportion.", "The formation energy is relative to bcc Cs, fcc Ag, trigonal Se and solid Br₂.", "Our list of phases has no other structure of this formula, so none was compared.", "r²SCAN+rVV10 puts Cu's and Ag's filled d levels too high, so such a compound's gap is typically 1 to 2 eV too narrow, and can close."], "structure": {"cell": {"a": 7.053, "c": 7.924}, "sites": [["Cs", "1a", 0, 0, 0], ["Ag", "1d", "1/3", "2/3", 0.5], ["Se", "1f", "2/3", "1/3", 0.5], ["Br", "6l", 0.3766, 0.0261, 0.69]], "relaxed_in": "r²SCAN+rVV10", "before_relaxation": {"source": "a calculated one from the Alexandria database", "space_group": "C2", "cell": {"a": 7.227, "b": 12.715, "c": 7.998, "beta": 90.79}, "sites": [["Cs", "2a", 0, 0, 0], ["Ag", "2b", 0, 0.3362, 0.5], ["Se", "2b", 0, 0.6693, 0.5], ["Br", "4c", 0.1339, 0.5198, 0.3153], ["Br", "4c", 0.1691, 0.8102, 0.3136], ["Br", "4c", 0.2093, 0.1834, 0.3025]]}}, "values": {"formation_energy_eV_per_atom": -0.595, "energy_above_hull_meV_per_atom": 101, "cohesive_energy_eV_per_atom": 2.32, "band_gap_eV": 1.74, "gap_is_direct": true, "least_direct_gap_eV": 1.74, "density_g_per_cm3": 3.89, "volume_Å3_per_atom": 37.94, "magnetic_order": "none", "dimensions_of_bonding": 3, "is_polar": false, "nearest_neighbours_Å": {"Se–Br": 2.59, "Ag–Br": 2.83, "Cs–Br": 3.55}, "neighbours": {"Cs": "6 Br at 3.55 Å [CsBr₆ octahedron, angles 78 to 106°]", "Ag": "6 Br at 2.83 Å [AgBr₆ octahedron, angles 78 to 94°]", "Se": "6 Br at 2.59 Å [SeBr₆ octahedron, angles 87 to 94°]", "Br": "1 Se at 2.59 Å, 1 Ag at 2.83 Å (Se–Br–Ag 97°) and 1 Cs at 3.55 Å"}, "lowest_mixture_of_other_formulas": [{"formula": "Cs2SeBr6", "space_group": "Fm-3m", "share_of_atoms": 0.5, "formation_energy_eV_per_atom": -1.111, "structure_is_by_analogy": true}, {"formula": "SeBr4", "space_group": "C2/c", "share_of_atoms": 0.25, "formation_energy_eV_per_atom": -0.154, "structure_is_by_analogy": true}, {"formula": "Ag5Br6", "space_group": "C2/m", "share_of_atoms": 0.244, "formation_energy_eV_per_atom": -0.418, "structure_is_from": "Alexandria"}, {"formula": "Se", "share_of_atoms": 0.006}], "energy_above_that_mixture_meV_per_atom": 101}, "notes_on_the_results": {"notes": ["DFT reaches this structure both by itself and after a learned potential has taken the relaxation's first steps. No distortion of lower symmetry was looked for, except any that an order of spins or orbitals brings, so the crystal may be unstable against one.", "The crystal's relaxation began in space group C2 with 9 atoms in the primitive cell, and ended within 0.03 Å of the higher symmetry of space group P312.", "Through its 6 Br, Ag shares edges with 3 Se. Through its 6 Br, Se shares edges with 3 Ag. That count leaves out Cs.", "No moments survive from a start with parallel spins.", "The band gap is direct, at a point near k = (0.33, 0.33, 0.32). Here k is in the reciprocal axes of the conventional cell."], "on_the_method": {"known_error": "On compounds with a large volume per atom in our tests, it missed measured formation enthalpies by 0.06 eV per atom and volumes by 1.7% on average. Its competing phases and elements may have used any of our builds. Put on one zero, their energies agreed within 0.13 meV per atom in nine of ten, but about one magnetic run in fifty ended in another state."}}, "run_times": {"relaxation_and_ground_state": ["The learned potential PET-MAD, first guess at the structure, which DFT may not use (9 atoms): 12 s on 4 vCPUs (AMD EPYC).", "r²SCAN+rVV10 single point, 2 runs (9 atoms, 36 k-points, spin-polarised): 32 to 33 s each on 4 vCPUs (Intel Xeon).", "r²SCAN+rVV10 relaxation, 3 runs (9 atoms): from 8 s (108 k-points, 2 steps) to 23 s (36 k-points, 8 steps) on 16 vCPUs, summing to 42 s.", "r²SCAN+rVV10 single point with band energies, 2 runs (9 atoms, 32 k-points): 18 s (bands at 68 k-points) and 19 s (bands at 42 k-points) on 16 vCPUs (Intel Xeon).", "r²SCAN+rVV10 single point with band energies (9 atoms, 32 k-points, bands at 15 k-points): 27 s on 4 vCPUs (Intel Xeon).", "Together these used 28 vCPU-minutes."]}}